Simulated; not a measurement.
{"property": "capture of carriers at a defect's level", "host": "α-Al₂O₃", "formula": "Al2O3", "space_group": "R-3c", "defect": "Zr on a site of Al next to an interstitial H", "symbol": "Zr_Al–H_i", "level": "(+2/+1)", "method": "Every value is calculated by DFT, and not measured, in our plane-wave PAW DFT code. Each is under its method's name: the screened hybrid HSE06; DD-r²SCAN, which is r²SCAN with a share of 1/ε∞ = 0.322 of unscreened exact exchange; the middle-range hybrid HISS; or plain r²SCAN, whose gap is too narrow. The cell has 190 sites, on r²SCAN's lattice, with one mean-value k-point and smooth cutoffs centred on 510 eV (HSE06 and HISS) and 540 eV (DD-r²SCAN and r²SCAN). Each charge's start came from a search of many sites, shapes and spins in r²SCAN and HSE06, on an earlier build. HSE06 relaxed those starts. To find two states that a downhill path joins, one charge's structure is then given the other charge and relaxed. Each method relaxed both states at those spins, and followed each along the line through the minima, with closed shells kept unpolarised. Lower electronic states were searched for at both minima's structures, and not at the other points. The points take a looser SCF tolerance than the default, which moved a test's energy by under 0.2 meV. Where the carrier leaves its orbital on the defect, the difference of the two curves is extended as a straight line. Levels have Kumagai and Oba's correction (Phys. Rev. B 89, 195205), and count from that method's own band edges. The ions beyond the cell are added, as a second vibration that a point charge displaces, to the relaxation energies, Huang–Rhys factors, light, barriers and cross-sections. Cross-sections follow Alkauskas, Yan and Van de Walle (Phys. Rev. B 90, 075202), on each method's anharmonic curves. All take HSE06's electron–phonon coupling with the bands within 26 meV of the edge, uncorrected for the cell's charge, and a point charge's Sommerfeld factor at HSE06's harmonic mean mass. That analysis is by our own code. There is no spin–orbit coupling, dispersion term, vibrational entropy or narrowing of the gap by vibrations.", "lab_check": {"result": "This kind missed most of the marks that were set before it was compared with measurements. Only its levels passed. The figures are HSE06's, mostly for Si, Ge and GaN, and no gate oxide or silicon nitride was checked.", "levels": "Passed in HSE06 and DD-r²SCAN, and missed in the other two. 55 of 57 were found, and missed by 0.13 eV on average (10% of the gap), and by up to 0.67. DD-r²SCAN's missed by 0.13, HISS's by 0.18 and r²SCAN's by 0.28. Differences within a host missed by 0.14 eV, which is 90% of their mean size, though those over 0.2 eV had the right sign in 93% of pairs. The only three in oxides (Ga₂O₃ and ZnO) were all about 0.4 eV too shallow (34 to 71% of their depth). HSE06's gaps of GaN and AlN are 8% too narrow, and the other hybrids' 5 to 16% too wide. Oxides' gaps may be further off.", "relaxation_energies": "Missed. 20 were too large by 0.17 eV on average (53% of the measured mean), as an offset and not a factor, and the other hybrids' were larger still. In GaN about 0.07 eV of that comes from how the measured ones are defined. Changes within a host were good to 28%, and those over 0.1 eV had the right sign in 96% of pairs. Ten phonon energies were 37% too low, largely as they leave out the ions beyond the cell.", "light": "Missed. All 16 energies were too low, by 0.45 eV on average (17%; DD-r²SCAN's missed by 12% and HISS's by 11%) and by up to 1.3 in ZnO, though changes over 0.2 eV within a host all had the right sign. Ten widths in GaN were within 11% on average, but their order was unreliable.", "cross_sections": "Missed badly. 30 of 44 got a value. The 16 that release under three times their relaxation energy were off by a median factor of 10, and by up to 10⁵. The other 14 were off by a median factor of about 6,000, and by up to 10¹⁰ or more, nearly all too low, as were all 7 at attractive centres.", "barriers": "Missed. The cross-sections' own had a value for only 11, which missed by 0.02 eV on average, or as much as their size. Of the 16 classical barriers on the curves, 8 were under 0.1 eV, and the rest were 0.12 to 2.3 eV. So a high barrier or a small cross-section here doesn't show that the real capture is slow."}, "known_error": "A random sample, of 69 levels of 25 defects, was repeated in HSE06 in a cell about twice as large, at one k-point. In gaps over 2 eV the levels moved by 0.3% of the gap on average, the relaxation energies by 1.5% of their mean and the barriers by 5% of theirs. In narrower gaps those were 1.3%, 7% and 27%, the last mostly in a few cases. Cross-sections typically moved under twofold, but at worst by over 10⁵ (in Ge). By the later, fuller set of those repeats, about one in nine distances between the minima, and one in seven Huang–Rhys factors, moved by 10% or more. Searching 26 crossings in all coordinates changed their barriers by about 20% of their mean, and lowered 5 by over 0.1 eV. In a small cell, VASP's HSE06 repeated 172 sums of the two relaxation energies to 0.3% of their mean in the wider gaps, and to 0.5% in the narrower. In one more it ended in another electronic state, and was 55% higher. A barrier that rests on an extended curve is rough. Searching 61 defects again, with three times the random moves, found a lower state at 7 of their 183 stable charges (4%).", "definitions": "Q is the mass-weighted distance along the straight line from the higher charge's minimum (x = 0) to the lower's (x = 1). A charge's relaxation energy is its energy at the other's structure above its own minimum. Its phonon energy is from the cell's curvature along Q about that minimum, and its Huang–Rhys factor counts the phonons in its relaxation. A barrier on the curves is the least classical energy at which the two states meet, with the carrier at its band's edge. Tunnelling or a crossing off the line can make a real activation energy far lower, and a repulsive centre's field adds to it. Marcus's is (released − λ)²/4λ, for the mean relaxation energy λ, where the two are within twofold. A capture is inverted if it releases more than the final charge's relaxation energy. Light's energies are vertical ones, between the level and that band's edge. They're given where they lie in the gap and both charges keep the carrier on the defect, and don't show that it glows. A width is at half height, for a Gaussian. It takes one vibration along the line for all those in the cell, and so is narrower than they would give wherever soft and stiff ones both take part. A cross-section is for direct capture by many phonons alone, into one final structure, and is the coefficient over √(3kT/m), with the density-of-states mass. It leaves out capture through excited or hydrogen-like states, other vibrations, Auger capture and light, so a real one can be far larger. The carrier is taken to be in its band, though many oxides trap holes by themselves. A host's atom between the sites, with an empty site beside it, has sometimes just swung aside by about 1 Å, with its bonds whole. A small v is a vacancy.", "notes_with_values_in_HSE06_unless_they_name_another_method": ["Some of these results are doubtful; see the notes after them."], "band_gap_eV": {"HSE06": 8.11, "DD-r²SCAN": 10.15, "HISS": 9.45, "r²SCAN": 7.15}, "level_above_valence_band_eV": {"HSE06": 5.99, "DD-r²SCAN": 6.97, "HISS": 6.57, "r²SCAN": 5.26}, "distance_between_the_minima_u½Å": {"HSE06": 1.15, "DD-r²SCAN": 1.17, "HISS": 1.15, "r²SCAN": 1.17}, "longest_move_of_an_atom_Å": {"HSE06": 0.1, "DD-r²SCAN": 0.1, "HISS": 0.1, "r²SCAN": 0.1}, "part_of_each_relaxation_energy_from_ions_beyond_the_cell_eV": 0.39, "states": [{"charge": 2, "net_spin_μB": 0, "structure_in_HSE06": "One Al lies between the sites, with 6 O at 1.79 to 2.03 Å. One H lies between the sites, with 1 O at 0.98 Å. One Zr lies on a 6-fold site of Al, with 6 O at 1.90 to 2.26 Å. A 6-fold site of Al is empty, 1.60 Å from the Al, 1.40 Å from the H and 2.62 Å from the Zr.", "relaxation_energy_eV": {"HSE06": 1.14, "DD-r²SCAN": 1.2, "HISS": 1.2, "r²SCAN": 1.12}, "phonon_energy_meV": {"HSE06": 70, "DD-r²SCAN": 72, "HISS": 73, "r²SCAN": 68}, "Huang_Rhys_factor": {"HSE06": 14.0, "DD-r²SCAN": 15.0, "HISS": 15.0, "r²SCAN": 14.0}}, {"charge": 1, "net_spin_μB": 1, "structure_in_HSE06": "One Al lies between the sites, with 6 O at 1.77 to 2.06 Å. One H lies between the sites, with 1 O at 0.98 Å. One Zr lies on a 6-fold site of Al, with 6 O at 1.92 to 2.31 Å. A 6-fold site of Al is empty, 1.59 Å from the Al, 1.41 Å from the H and 2.60 Å from the Zr.", "relaxation_energy_eV": {"HSE06": 1.16, "DD-r²SCAN": 1.23, "HISS": 1.22, "r²SCAN": 1.14}, "phonon_energy_meV": {"HSE06": 69, "DD-r²SCAN": 70, "HISS": 71, "r²SCAN": 67}, "Huang_Rhys_factor": {"HSE06": 15.0, "DD-r²SCAN": 15.0, "HISS": 15.0, "r²SCAN": 15.0}}], "electron_capture": {"reaction": "Zr_Al–H_i(+2) + e⁻ → Zr_Al–H_i(+1)", "centre": "attractive", "energy_released_eV": {"HSE06": 2.12, "DD-r²SCAN": 3.18, "HISS": 2.88, "r²SCAN": 1.89}, "barrier_rests_on_an_extended_curve_in": "r²SCAN", "Marcus's_barrier_eV": {"HSE06": 0.2, "DD-r²SCAN": 0.8, "HISS": 0.57, "r²SCAN": 0.13}, "emitted_light_eV": {"HSE06": 0.96, "DD-r²SCAN": 1.96, "HISS": 1.65, "r²SCAN": 0.75}, "its_width_at_0_K_eV": {"HSE06": 0.73, "DD-r²SCAN": 0.76, "HISS": 0.76}, "absorbed_light_that_frees_the_carrier_eV": {"HSE06": 3.26, "DD-r²SCAN": 4.39, "HISS": 4.08, "r²SCAN": 3.01}, "doubts_on_the_cross_section": "An attractive centre often captures much faster through its hydrogen-like states.", "direct_multiphonon_cross_section_at_300_K_cm²": {"HSE06": 1.1e-15, "DD-r²SCAN": 3.4e-19, "HISS": 6.4e-18, "r²SCAN": 3.6e-15}, "its_range_among_the_hybrids_in_decades": 3.5, "in_HSE06": {"coupling_eV_per_u½Å": 0.033, "coupling_taken_at": "Zr_Al–H_i(+1)", "Sommerfeld_factor_at_300_K": 20.0, "coefficient_at_300_K_cm³_per_s": 2.2e-08, "cross_section_cm²": {"150 K": 1.9e-15, "450 K": 1.1e-15}, "its_activation_energy_near_300_K_eV": -0.01}}, "hole_capture": {"reaction": "Zr_Al–H_i(+1) + h⁺ → Zr_Al–H_i(+2)", "centre": "repulsive", "energy_released_eV": {"HSE06": 5.99, "DD-r²SCAN": 6.97, "HISS": 6.57, "r²SCAN": 5.26}, "barrier_on_the_curves_eV": {"HSE06": "over 2.5", "DD-r²SCAN": "over 2.5", "HISS": "over 2.5", "r²SCAN": "over 2.5"}, "Marcus's_barrier_eV": {"HSE06": "over 2.5", "DD-r²SCAN": "over 2.5", "HISS": "over 2.5", "r²SCAN": "over 2.5"}, "emitted_light_eV": {"HSE06": 4.85, "DD-r²SCAN": 5.76, "HISS": 5.37, "r²SCAN": 4.14}, "its_width_at_0_K_eV": {"HSE06": 0.72, "DD-r²SCAN": 0.74, "HISS": 0.74, "r²SCAN": 0.7}, "absorbed_light_that_frees_the_carrier_eV": {"HSE06": 7.16, "DD-r²SCAN": 8.19, "HISS": 7.79, "r²SCAN": 6.4}, "doubts_on_the_cross_section": "In HSE06 the capture releases over three times its relaxation energy, where one vibration gives far too little, and other routes usually take over.", "direct_multiphonon_cross_section_at_300_K_cm²": {"HSE06": "under 1e-24", "DD-r²SCAN": "under 1e-24", "HISS": "under 1e-24", "r²SCAN": "under 1e-24"}, "in_HSE06": {"coupling_eV_per_u½Å": 0.028, "coupling_taken_at": "Zr_Al–H_i(+2)", "Sommerfeld_factor_at_300_K": 0.0013}}, "agreement_between_methods": {"the_level_lies": {"in the gap's upper half": "HSE06, DD-r²SCAN, HISS and r²SCAN"}, "the_lower_barrier_on_the_curves_is": {"the electron's": "HSE06, DD-r²SCAN, HISS and r²SCAN"}, "the_electron's_capture_is": {"inverted": "HSE06, DD-r²SCAN, HISS and r²SCAN"}, "the_hole's_capture_is": {"inverted": "HSE06, DD-r²SCAN, HISS and r²SCAN"}, "range_of_λ_among_the_hybrids_as_percent_of_its_mean": 5}, "atoms_in_HSE06": {"orbital_that_takes_the_carrier": "By Löwdin's projections at x = 0.5 and one k-point, which can make like atoms differ, it has 84% on Zr1 (mostly d), and 0% on the half of the atoms that is furthest from the defect.", "bonds_and_near_distances_that_change_most_Å_from_+2_to_+1": ["O6–Zr1 1.987 → 2.105", "O10–Zr1 2.038 → 2.131", "Al2–O6 1.990 → 1.925", "Al4–O6 1.929 → 1.865", "O3–Zr1 2.089 → 2.150", "O10–Al3 1.951 → 1.890"], "columns": "atom | place at x = 0, in Å from the defect's middle | move to x = 1, in Å | moments at x = 0 and 1, in μB | Bader charges likewise", "nearest_atoms": ["Al1 | -0.02 -0.33 1.50 | -0.01 0.01 -0.01 | 0.00 0.01 | 2.58 2.58", "H1 | 0.09 -1.58 -0.68 | 0.00 0.00 -0.01 | 0.00 0.00 | 0.63 0.63", "Zr1 | -0.04 2.23 -0.72 | 0.06 -0.03 0.00 | 0.00 0.71 | 2.72 2.19", "O1 | 0.69 -1.71 -1.44 | 0.00 -0.03 0.00 | 0.00 0.00 | -1.53 -1.53", "O2 | -0.90 -1.72 0.75 | -0.01 0.00 0.01 | 0.00 0.00 | -1.71 -1.71", "O3 | -0.81 1.15 0.88 | -0.04 -0.01 0.04 | 0.00 0.03 | -1.64 -1.68", "O4 | 1.64 -0.41 0.80 | 0.00 0.00 0.01 | 0.00 0.00 | -1.72 -1.72", "O5 | 0.86 0.80 -1.57 | 0.02 -0.08 -0.02 | 0.00 0.00 | -1.51 -1.56", "O6 | -1.86 2.54 -1.45 | -0.06 0.03 -0.02 | 0.00 0.04 | -1.59 -1.66", "O7 | 0.67 -1.66 2.82 | 0.00 0.00 0.00 | 0.00 0.00 | -1.74 -1.74", "O8 | -1.55 -0.27 2.82 | -0.01 -0.01 0.03 | 0.00 0.00 | -1.73 -1.73", "O9 | 0.78 0.96 2.83 | 0.00 -0.01 0.02 | 0.00 0.00 | -1.73 -1.74", "O10 | 0.93 3.88 -1.45 | 0.05 0.08 -0.01 | 0.00 0.04 | -1.61 -1.67", "O11 | -1.53 -0.28 -1.53 | -0.01 -0.02 -0.01 | 0.00 0.01 | -1.70 -1.70", "O12 | 1.45 2.44 0.80 | 0.04 0.03 0.06 | 0.00 0.03 | -1.64 -1.67", "Al2 | -2.47 3.85 -0.08 | 0.03 -0.03 -0.02 | 0.00 0.01 | 2.59 2.59", "Al3 | 2.36 3.82 -2.77 | -0.01 0.02 0.01 | 0.00 0.01 | 2.59 2.59", "Al4 | -2.46 3.82 -2.77 | 0.01 -0.01 0.01 | 0.00 0.01 | 2.59 2.59"]}, "curves_in_HSE06": {"columns": "x | Q in u½Å | the cell's energy in eV above its own minimum, of Zr_Al–H_i(+2) | of Zr_Al–H_i(+1). Brackets mark a point that the curve leaves out, as one charge's electrons are changing their state there or before it, and a dash one that wasn't obtained.", "points": ["-1.75 | -2.01 | 2.612 | –", "-1.30 | -1.50 | 1.410 | –", "-0.86 | -0.99 | 0.609 | (2.502)", "-0.43 | -0.49 | 0.146 | 1.581", "0.00 | 0.00 | 0.000 | 0.768", "0.25 | 0.29 | 0.048 | 0.429", "0.50 | 0.58 | 0.191 | 0.189", "0.75 | 0.86 | 0.426 | 0.047", "1.00 | 1.15 | 0.749 | 0.000", "1.43 | 1.65 | 1.508 | 0.137", "1.91 | 2.19 | 2.623 | 0.595", "2.40 | 2.76 | 4.068 | 1.395", "2.92 | 3.35 | 5.913 | 2.594"]}, "host_crystal": {"primitive_cell_Å": ["-4.7596 0.0000 0.0000", "2.3798 -4.1219 0.0000", "-2.3798 1.3740 4.3321"], "supercell_matrix": [[-2, -3, -1], [0, 2, -1], [3, 0, -1]], "nearest_image_Å": 12.7, "means_over_directions_in_r²SCAN": {"optical_permittivity": 3.1, "static_permittivity": 10.1, "mean_longitudinal_optical_phonon_meV": 108}, "masses_of_one_band_and_valley_in_HSE06": {"electron": {"density_of_states": 0.38, "harmonic_mean": 0.38}, "hole": {"density_of_states": 2.1, "harmonic_mean": 0.9}}}, "notes_on_the_results": {"notes_with_values_in_HSE06_unless_they_name_another_method": ["This Zr_Al–H_i(+1) lies 0.57 eV above the lowest that was found at that charge, and so is metastable. The level between the two charges' lowest states is at 5.42 eV from the valence band's edge.", "Zr_Al–H_i(+1) is never the lowest charge (a negative U), by at least 1.15 eV: +2 and 0 are equal at 4.27 eV from the valence band's edge.", "In the search for starts this pair at +2 lay above its separated parts at every Fermi level, so there it isn't bound, and would last only while they can't move."]}, "run_times": ["HSE06 relaxation and search for lower electronic states in our DFT code, 4 runs (191 atoms): 17 to 28 s each on one H100.", "HSE06 in our DFT code: both charges' relaxations, the points of both curves, and the searches for lower electronic states (191 atoms): 156 s on one H100.", "HSE06 relaxation of the perfect supercell, and band edges in the primitive cell, in our DFT code (190 atoms): 22 s on one H200.", "HSE06 electron–phonon couplings with the band edges in our DFT code (191 atoms): 114 s on one H100.", "DD-r²SCAN in our DFT code: both charges' relaxations, the points of both curves, and the searches for lower electronic states (191 atoms): 261 s on one H100.", "DD-r²SCAN relaxation of the perfect supercell, and band edges in the primitive cell, in our DFT code (190 atoms): 14 s on one H200.", "HISS in our DFT code: both charges' relaxations, the points of both curves, and the searches for lower electronic states (191 atoms): 288 s on one H100.", "HISS relaxation of the perfect supercell, and band edges in the primitive cell, in our DFT code (190 atoms): 28 s on one H200.", "r²SCAN in our DFT code: both charges' relaxations, the points of both curves, and the searches for lower electronic states (191 atoms): 738 s on 32 vCPUs (Intel Xeon 6975P-C).", "r²SCAN relaxation of the perfect supercell, and band edges in the primitive cell, in our DFT code (190 atoms): 12 s on 32 vCPUs (AMD EPYC)."]}